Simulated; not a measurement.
{"title": "H₂Se(g) → SeH* + H*, at the two atoms of one dimer (bare Si and bare Si) on Si(001)-2×1", "sort": "dissociative adsorption", "process": "epitaxy on Si from the vapour, or its doping, pretreatment or contamination", "equation": "H₂Se(g) → SeH* + H*", "surface": "Si(001)-2×1: rows of dimers, eight to a cell. It is clean. The site is the two atoms of one dimer (Si and Si), which are bare. In the equation, * marks a group on the surface.", "molecules": ["hydrogen selenide"], "series": [{"series": "dissociative adsorption, as the reaction changes (crystal: Si; face: (001)-2×1; cover of the other sites: none; at the two atoms of one dimer (bare Si and bare Si))", "what_changes": "the reaction", "here": "H₂Se(g) → SeH* + H*"}, {"series": "dissociative adsorption, as the crystal changes (reaction: H₂Se(g) → SeH* + H*; face: (001)-2×1; cover of the other sites: none; site: the two atoms of one dimer)", "what_changes": "the crystal", "here": "Si, at the two atoms of one dimer (bare Si and bare Si)"}, {"series": "dissociative adsorption, as the face changes (reaction: H₂Se(g) → SeH* + H*; crystal: Si; cover of the other sites: none)", "what_changes": "the face", "here": "(001)-2×1, at the two atoms of one dimer (bare Si and bare Si)"}, {"series": "dissociative adsorption, as the cover of the other sites changes (reaction: H₂Se(g) → SeH* + H*; crystal: Si; face: (001)-2×1; at the two atoms of one dimer (bare Si and bare Si))", "what_changes": "the cover of the other sites", "here": "none"}, {"series": "dissociative adsorption, as the site changes (reaction: H₂Se(g) → SeH* + H*; crystal: Si; face: (001)-2×1; cover of the other sites: none)", "what_changes": "the site", "here": "at the two atoms of one dimer (bare Si and bare Si)"}], "method": {"slab": "The slab has 7 atomic layers, and was built at the bulk's r²SCAN+rVV10 lattice constants. Its lowest two layers are held, as is the underside's ending of H. The top's reconstruction and cover were chosen, and weren't tested against others. For this record DFT relaxed all but the 64 held atoms of the slab's 144 (Si₁₁₂H₃₂), in a periodic cell of 15.37 by 15.37 Å at 90° (2.36 nm²) that is 25 Å high.", "dft": "Plane-wave PAW DFT in our DFT code, with a cutoff of 510 eV (around which the plane waves fade out), the single k-point (0.25, 0.25), Gaussian smearing of 0.02 eV and a dipole correction. Each gas is one molecule in a box, at the same cutoff. Structures were converged on r²SCAN+rVV10's own forces, to 0.03 eV/Å unless a doubt says otherwise, by our optimiser, in which a learned potential only chooses the next point. Each energy is then a single point with a search for lower electronic states, magnetic ones included. The values in HSE06-D3(BJ), rev-vdW-DF2 and RPBE are such single points on r²SCAN+rVV10's structures, and not those methods' own minima or saddles. RPBE has no dispersion term, so can put a state that dispersion binds, as it does a large adsorbed molecule, far too high.", "search": "Paths were searched with the potential PET-MAD (PET-MAD-S 1.6, learned from r²SCAN without spin), with D3(BJ) added. From 2 choices of reacting atoms it relaxed 536 poses with the bonds half made, tried to climb from 52 of them to saddles, and drove the bonds from 60 other starts, and found 32 paths, repeats included. Some of those tries were on this slab with its other bare atoms of group IV capped by H, since the potential can let them catch the fragments. A saddle from there was only a first guess on the bare slab. 3 of the lowest paths were then tried in DFT. A path, or another reaction altogether, may exist.", "zero_point_terms": "They are harmonic, from the vibrations of 9 atoms at and around the reacting bonds, with all the others held. Each is for r²SCAN+rVV10's own states, and needn't suit a method whose value is between others.", "warnings": "The optimiser's points go through the program's interface for dynamics, which can warn of a trajectory's energy whenever the search jumps to an unrelated structure. A real change of electronic state at a given structure shows against its single point, and is then listed as a doubt."}, "known_errors": ["This sort of step missed our check against measurements. Against 3 measured activation energies of hydrides' and HCl's sticking on Si(001) and Ge(001), with zero-point terms added and the lowest of our mechanisms for each, r²SCAN+rVV10 was off by 0.33 eV on average (98% of their mean size), and too low in each. On the same structures the error was 0.26 eV (77%) in HSE06-D3(BJ), 0.21 eV (62%) in rev-vdW-DF2, 0.19 eV (57%) in RPBE. An apparent activation energy of sticking is only a rough measure of the saddle's energy from the gas.", "In 94 random steps of this kind, a second search with two to four times the tries found a path more than 0.1 eV lower, or one with no barrier, in 6, where barriers averaged 1.0 eV. Six slower ones hadn't ended, and neither search can find a mechanism that wasn't among its routes.", "On our structures, mostly of non-metals, VASP's single points repeated 133 of r²SCAN+rVV10's barriers to 0.008 eV on average (1% of their mean size), and 159 reaction energies to 0.012 eV (1%). A finer k-mesh moved such values by under 0.01 eV on average (under 1%), and by 0.17 eV at most.", "Energies are electronic ones, extrapolated to no smearing, with no zero-point, thermal or entropy terms and no spin–orbit coupling. They hold for this slab and coverage, and the slab's size wasn't varied for this case."], "doubts": ["Some of these results are doubtful; see the notes after them."], "reacting_bonds": {"where_the_product's_search_began": "SeH goes to a surface Si atom and H to the other", "bonds_to_form": ["Se145–Si12", "H146–Si11"], "bonds_to_break": ["Se145–H146"]}, "outcome": "No path for this step was found, so the barrier is unknown. One search ended thus: “It reacted in another way first.” The product is the lowest that a separate search with the potential found, relaxed by DFT.", "values": [{"quantity": "barrier", "definition": "No path was found.", "eV": null}, {"quantity": "reaction energy", "definition": "The energy of the surface after the step less that of the reactants apart. It's negative where the step releases energy. The surface after is the lowest of 2 relaxed forms.", "eV": {"r²SCAN+rVV10": -2.76, "HSE06-D3(BJ)": -2.78, "rev-vdW-DF2": -2.51, "RPBE": -2.11}, "agreement": "The slab's 3 methods with dispersion agree on the sign, and span 0.27 eV, or 10% of r²SCAN+rVV10's value. RPBE, without dispersion, has the same sign as r²SCAN+rVV10.", "zero_point_term_to_add_eV": {"r²SCAN+rVV10": 0.08}}], "notes": ["HSE06-D3(BJ)'s values are less sure, since the program warned of the surface before the step and the surface after the step (dispersion reference change)."], "states": {"about": "All of these are r²SCAN+rVV10's, unless a key names another method. An atom's number is its place in the cell, and a bonded neighbour is any atom within about 1.3 times the sum of the covalent radii, which at a saddle can be a mere contact. Energies count from the surface before the step, with any arriving gas far away. Stiff vibrations are the harmonic ones above 1300 cm⁻¹, of the atoms around the reacting bonds alone. Bader's charges are left out where their basins were doubtful, and on a slab with covalent bonds between like atoms, where their signs can mislead. Löwdin's are on another scale, and are too positive by the electrons that their orbitals miss, as their mean shows. A slab's gap and edges are those of the whole thin slab at its k-points, surface states and underside included, so they aren't the material's own. Those points omit Γ, so they can overstate even the slab's gap, and serve only to compare states. Where a molecule has no bound empty level, its LUMO is a state of its box. The dipole is the whole cell's, and is positive where its positive end is on top.", "in_order": [{"state": "the surface before the step", "is": "a minimum", "bonded_neighbours_Å": {"Si11": "Si12 2.34, Si23 2.39, Si27 2.39", "Si12": "Si24 2.33, Si28 2.33, Si11 2.34"}, "loewdin_charges_e": {"Si11": -0.12, "Si12": 0.24, "mean of all atoms": 0.04}, "gap_eV": {"r²SCAN+rVV10": 0.58, "HSE06-D3(BJ)": 0.96}, "band_edges_from_the_vacuum_eV": {"r²SCAN+rVV10": {"highest_filled": -5.34, "lowest_empty": -4.76}, "HSE06-D3(BJ)": {"highest_filled": -5.51, "lowest_empty": -4.55}}, "dipole_e_Å": -0.33}, {"state": "the arriving gas", "is": "a molecule of H₂Se", "lengths_Å": {"Se145–H146": 1.46}, "stiff_vibrations_per_cm": [2427, 2441], "bonded_neighbours_Å": {"Se145": "H147 1.46, H146 1.46", "H146": "Se145 1.46"}, "loewdin_charges_e": {"Se145": -0.11, "H146": 0.12, "mean of all atoms": 0.04}, "homo_lumo_gap_eV": {"r²SCAN+rVV10": 5.63, "HSE06-D3(BJ)": 5.88}}, {"state": "the surface after the step", "is": "a minimum", "energy_eV": -2.76, "lengths_Å": {"Se145–Si12": 2.3, "H146–Si11": 1.49, "Se145–H146": 3.73}, "stiff_vibrations_per_cm": [2168, 2338], "bonded_neighbours_Å": {"Si11": "H146 1.49, Si23 2.36, Si27 2.36, Si12 2.41", "Si12": "Se145 2.30, Si24 2.36, Si28 2.36, Si11 2.41", "Se145": "H147 1.47, Si12 2.30", "H146": "Si11 1.49"}, "loewdin_charges_e": {"Si11": 0.17, "Si12": 0.2, "Se145": -0.14, "H146": -0.04, "mean of all atoms": 0.04}, "gap_eV": {"r²SCAN+rVV10": 0.64, "HSE06-D3(BJ)": 1.02}, "band_edges_from_the_vacuum_eV": {"r²SCAN+rVV10": {"highest_filled": -5.36, "lowest_empty": -4.72}, "HSE06-D3(BJ)": {"highest_filled": -5.54, "lowest_empty": -4.52}}, "dipole_e_Å": -0.31}]}, "structures": {"about": "Positions in Å of the reacting groups and the atoms that hold them, with the vacuum along +z. The slab is periodic in its plane, so two bonded atoms may be printed a cell apart. The minima and saddles are r²SCAN+rVV10's.", "the surface before the step": "Si11 8.31 7.69 15.26; Si12 10.54 7.69 14.54; Si23 7.79 5.88 13.80; Si24 11.43 5.66 13.81; Si27 7.79 9.50 13.80; Si28 11.42 9.71 13.80", "the surface after the step": "Si11 8.48 7.69 15.01; Si12 10.89 7.69 14.97; Si23 7.80 5.80 13.76; Si24 11.42 5.71 13.79; Si27 7.80 9.57 13.76; Si28 11.41 9.67 13.79; Se145 11.58 7.69 17.16; H146 7.93 7.69 16.40; H147 13.00 7.69 16.78"}, "notes_on_the_results": {"doubts": ["One of the potential's lowest adsorbed complexes reacted as DFT relaxed it, by this step or another, so there may be a way with no barrier, or a deeper well before the saddle."]}, "run_times": ["relaxations with the learned potential PET-MAD and D3(BJ) (144 atoms): 34 s on 8 vCPUs (AMD EPYC).", "r²SCAN+rVV10 relaxation in our DFT code, with the learned potential PET-MAD choosing the steps, 6 runs (144 to 147 atoms): 44 to 1,264 s each on 16 vCPUs (AMD EPYC, Intel Xeon).", "r²SCAN+rVV10 single point in our DFT code, with a search for lower electronic states, 6 runs (144 to 147 atoms): 110 to 502 s each on 16 vCPUs (AMD EPYC, Intel Xeon).", "search for the step's paths with the learned potential PET-MAD and D3(BJ), 4 runs (147 to 161 atoms): 2,822 to 6,901 s each on 16 vCPUs (AMD EPYC, Intel Xeon).", "r²SCAN+rVV10 relaxation of a molecule in our DFT code, with the learned potential PET-MAD choosing the steps (3 atoms): 20 s on 8 vCPUs (AMD EPYC).", "r²SCAN+rVV10 single point of a molecule in our DFT code, with a search for lower electronic states (3 atoms): 17 s on 8 vCPUs (AMD EPYC).", "r²SCAN+rVV10 search for saddles and their ends in our DFT code, with the learned potential PET-MAD choosing the steps, 2 runs (147 atoms): 8,709 to 10,287 s each on 16 vCPUs (Intel Xeon, Intel Xeon 6975P-C).", "search for the lowest product with the learned potential PET-MAD and D3(BJ) (147 atoms): 362 s on 16 vCPUs (AMD EPYC).", "rev-vdW-DF2 single point of a molecule in our DFT code, with a search for lower electronic states (3 atoms): 12 s on 8 vCPUs (AMD EPYC).", "RPBE single point of a molecule in our DFT code, with a search for lower electronic states (3 atoms): 6 s on 8 vCPUs (AMD EPYC).", "HSE06-D3(BJ) single point of a molecule in our DFT code, with a search for lower electronic states (3 atoms): 12 s on 8 vCPUs (AMD EPYC).", "rev-vdW-DF2 single point in our DFT code, with a search for lower electronic states, 2 runs (144 to 147 atoms): 54 to 127 s each on 16 vCPUs (AMD EPYC, Intel Xeon).", "RPBE single point in our DFT code, with a search for lower electronic states, 2 runs (144 to 147 atoms): 43 to 106 s each on 16 vCPUs (AMD EPYC, Intel Xeon).", "HSE06-D3(BJ) single point in our DFT code, with a search for lower electronic states (144 atoms): 22 s on one H200.", "HSE06-D3(BJ) single point in our DFT code, with a search for lower electronic states (147 atoms): 879 s on 16 vCPUs (Intel Xeon).", "r²SCAN+rVV10 force constants by finite differences in our DFT code, 2 runs (144 to 147 atoms): 332 to 596 s each on 16 vCPUs (AMD EPYC).", "r²SCAN+rVV10 force constants by finite differences in our DFT code (3 atoms): 35 s on 8 vCPUs (AMD EPYC)."]}